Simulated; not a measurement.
{"formula": "SrCa3Mn2O8", "space_group": "P4mm", "property": "refractive index and optical absorption", "method": {"name": "r²SCAN+U by independent particles, moved to HSE06's gap, without excitons, local fields, phonons or spin–orbit coupling", "program": "dft", "known_error": "We have no test on magnets, and in our tests on 54 other crystals with direct gaps over 1.2 eV, it missed the refractive index measured below the gap by 3% on average."}, "notes": ["In a magnet one shift for all transitions is crude, and those within an ion's own shell, which colour many such crystals, are missing.", "The onsets share the error of HSE06's gap. In our tests on 44 magnetic insulators of 3d metals, HSE06 missed the measured gap, mostly an edge of absorption, by 0.7 eV on average, and was usually too wide.", "The remaining notes are on the crystal's structure and ground state.", "In our tests on oxides, the gap in r²SCAN with a U missed measured ones by 0.5 eV on average, and was about as often too wide as too narrow.", "r²SCAN+U can choose the wrong magnetic order, or give one to a crystal that really has none."], "values": {"refractive_index_at_long_wavelengths": 2.2, "electronic_permittivity": 4.84, "refractive_index_at_589_nm": 2.32, "refractive_index_at_589_nm_by_polarisation": {"across c": 2.33, "along c": 2.32}, "birefringence_at_long_wavelengths": 0.023, "birefringence_at_589_nm": 0.008, "abbe_number": null, "onset_of_direct_absorption_at_1_per_μm_eV": 2.75, "onset_above_band_gap_eV": 0.27, "onset_of_direct_absorption_at_10_per_μm_eV": 3.49, "direct_absorption_at_589_nm_per_μm": 0, "efficiency_of_an_ideal_solar_cell_0.5_μm_thick_by_direct_absorption_percent": 7.3}, "structure": {"cell": {"a": 3.717, "c": 11.996}, "sites": [["Sr", "1a", 0, 0, 0], ["Ca", "1a", 0, 0, 0.2929], ["Ca", "1b", 0.5, 0.5, 0.4995], ["Ca", "1b", 0.5, 0.5, 0.786], ["Mn", "1a", 0, 0, 0.6413], ["Mn", "1b", 0.5, 0.5, 0.1516], ["O", "1a", 0, 0, 0.4817], ["O", "1a", 0, 0, 0.8003], ["O", "1b", 0.5, 0.5, 0.3108], ["O", "1b", 0.5, 0.5, 0.9857], ["O", "2c", 0.5, 0, 0.1535], ["O", "2c", 0.5, 0, 0.6422]], "relaxed_in": "r²SCAN+U (U = 1.7 eV on Mn)", "starting_structure": "a calculated one from the Materials Project"}, "ground_state": {"method": "r²SCAN+U", "program": "dft", "energy_above_hull_meV_per_atom": 14, "magnetic_order": "antiferromagnetic"}, "notes_on_the_results": {"notes": ["Every transition is moved up by 1.14 eV, which makes the least direct gap 2.48 eV, as in HSE06. That is also its band gap.", "The transition across r²SCAN+U's least direct gap is forbidden or nearly so: its Kane energy 2|p|²/m is under 0.01 eV. The first transition at that point whose mean Kane energy is 1 eV or more lies 0.30 eV higher.", "Some polarisation reaches 1 per μm at 2.73 eV, and at 3.32 eV all of them do, a spread of 0.60 eV. By axis, it is first reached at 2.73 eV across c and 3.32 eV along c.", "Up to 9 eV, the mean ε₂, smoothed, has peaks of 4.0 at 4.1 eV, 5.3 at 5.6 eV, 4.3 at 7.1 eV and 4.2 at 8.4 eV.", "The mean index rises by 0.1313 from 656 to 486 nm, for an Abbe number of 10.1, which doesn't count, since the crystal absorbs at or near those wavelengths.", "Sunlight (AM1.5G) offers 6.4 mA/cm² above the band gap of 2.48 eV, of which a film 500 nm thick on a mirror, with no reflection at its front, absorbs 3.7. With only the radiative loss of a perfect absorber with that gap, a film's efficiency would be 7.3%."]}, "run_times": {"this_property": ["HSE06 single point with band energies (28 atoms, 24 k-points, bands at 7 k-points, spin-polarised): 8.1 min on 16 vCPUs (Intel Xeon).", "r²SCAN+U single point with independent-particle optics, 2 runs (28 atoms, 144 k-points, spin-polarised): 1.7 min (1 k-point for the optics, 95 empty bands) and 40 min (136 empty bands) on 16 vCPUs (AMD EPYC).", "Together these used 13 vCPU-hours."]}}